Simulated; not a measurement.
{"formula": "ZrSe5", "space_group": "Cmcm", "property": "surface energy and work function", "of": {"face": "(0 2 1)", "termination": "half a plane of Se, with Se at 0.64 Å beneath it as cut"}, "method": {"name": "r²SCAN+rVV10 on a slab", "program": "dft", "known_error": "In our r²SCAN tests, work functions were 0.2 eV too low on average and up to 0.7 (37 faces of 16 crystals), and five elements' mean surface energies within 21% of measurement; compounds' are untested."}, "notes": ["The surface stress is rough: in our test on one face of a metal, it went from 0.8 to 1.9 N/m with the mesh and the thickness.", "Layers, chains or molecules can stay where the learned potential left them, with forces under the limit, so the outer atoms' moves are unsure.", "The cut leaves half of one plane on each side, and a face that ends in a whole plane can have very different values.", "The cut breaks 1.9 Zr–Se (2.77 Å) bonds per nm², besides 3.8 Se–Se (3.04 Å) contacts, for the two new faces together.", "The slab is bare and stoichiometric. A learned potential (PET-OMat) chose its cut and starting positions, from which r²SCAN+rVV10 relaxed it. A reconstruction may have been missed, and no other thickness was tried."], "caution": "Some of these results are doubtful; see the notes after them.", "structure": {"cell": {"a": 3.705, "b": 13.807, "c": 12.355}, "sites": [["Zr", "4c", 0, 0.1762, 0.25], ["Se", "4c", 0, 0.8222, 0.25], ["Se", "8f", 0, 0.2825, 0.0601], ["Se", "8f", 0, 0.441, 0.6541]], "relaxed_in": "r²SCAN+rVV10", "starting_structure": "a calculated one, made by putting other elements into a structure from the Materials Project or the Crystallography Open Database and relaxing it with the learned potential PET-OMat", "slab": {"atoms": 48, "thickness_A": 12.1, "surface_cell": {"a": 3.7, "b": 28.3, "gamma": 90.0}}}, "values": {"surface_energy_J_per_m2": 0.3, "work_function_eV": null, "tensile_surface_stress_averaged_over_directions_N_per_m": 0.3, "outer_atoms_move_out_from_slab_middle_A": {"Se": {"least": -0.45, "greatest": -0.28}}}, "ground_state": {"method": "r²SCAN+rVV10", "program": "dft", "energy_above_hull_meV_per_atom": 37, "magnetic_order": "none"}, "notes_on_the_results": {"notes": ["The crystal has next to no gap, but the slab has one of 0.33 eV, and its Fermi level is taken at the middle of that. So its levels are unreliable, and aren't given as values.", "Another cut of this face gives 0.3 J/m², as the mean of its two sides.", "Another cut of this face gives 0.34 J/m², as the mean of its two sides.", "The remaining notes are on the crystal's structure and ground state.", "The ground state's bands, in r²SCAN+rVV10, touch or overlap only slightly, and that functional can close a real gap."]}, "run_times": {"this_property": ["The learned potential PET-OMat, first guess at the structure, which DFT may not use (12 atoms): 8 s on 4 vCPUs (AMD EPYC).", "The learned potential PET-OMat, screening and relaxations of candidate slabs, 3 runs (at most 128 atoms): from 59 s (1 face) to 4.8 min (13 faces) on 16 vCPUs, summing to 9.1 min.", "r²SCAN+rVV10 relaxation in a fixed cell, 6 runs (cell with vacuum): from 24 s (24 atoms, 30 k-points, 5 steps) to 4.1 min (48 atoms, 20 k-points, 10 steps) on 16 vCPUs (AMD EPYC), summing to 14 min.", "r²SCAN+rVV10 single point, 10 runs: from 28 s (12 atoms, 750 k-points) to 3.9 min (48 atoms, 45 k-points, cell with vacuum) on 16 vCPUs (AMD EPYC), summing to 15 min.", "r²SCAN+rVV10 single point with band energies, 5 runs (cell with vacuum): from 39 s (24 atoms, 75 k-points, bands at 21 k-points) to 3.9 min (48 atoms, 45 k-points, bands at 14 k-points) on 16 vCPUs, summing to 11 min.", "Together these used 13 vCPU-hours.", "These runs were for 6 cuts of its faces together."]}}